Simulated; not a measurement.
{"formula": "LaCeCu2O2Se2", "space_group": "P4mm", "property": "Bader charges", "method": {"name": "r²SCAN, with Bader's analysis of the density", "program": "our DFT code", "known_error": "In our tests on over 100 crystals, our DFT code's and VASP's mean charges of an element differed by 0.01 e in the median, and by about 0.3 e at most, in perchlorates, where our DFT code's match a calculation with all the electrons."}, "notes": ["A Bader charge is not an oxidation state: in a salt it's usually smaller, and in an alloy it also counts how the atoms share the space.", "Our own script averages the atoms' charges, and gives any maximum of the density on a bond between two like atoms of a non-metal or metalloid to those atoms.", "The remaining notes are on the crystal's structure and ground state.", "r²SCAN leaves the 4f electron of trivalent Ce at the Fermi level, which can make an insulator a metal. A partly filled 4f shell has several states in r²SCAN, and a calculation can end in one that is up to 0.1 eV per atom above the lowest. r²SCAN binds monovalent Cu in oxides too weakly against divalent Cu and the metal, by about 0.1 eV for each Cu atom in our test against measurement. So it makes Cu₂O unstable against CuO and Cu, though the real one is stable.", "Beside the open 4f shell of trivalent Ce, Eu or Yb, the gap in r²SCAN usually opens at the 4f levels, and was 4 to 8 times too narrow in our tests on five oxides.", "r²SCAN can choose the wrong magnetic order, or give one to a crystal that really has none."], "caution": "The crystal's structure or ground state is in some doubt; see the notes after the results.", "structure": {"cell": {"a": 4.037, "c": 8.797}, "sites": [["La", "1a", 0, 0, 0], ["Ce", "1b", 0.5, 0.5, 0.2796], ["Cu", "2c", 0.5, 0, 0.6383], ["O", "2c", 0.5, 0, 0.1425], ["Se", "1a", 0, 0, 0.471], ["Se", "1b", 0.5, 0.5, 0.808]], "relaxed_in": "r²SCAN", "starting_structure": "a calculated one from the Open Quantum Materials Database"}, "values": {"mean_charges_e": {"La": 2.03, "Ce": 2.01, "Cu": 0.35, "O": -1.34, "Se": -1.04}, "mean_basin_volumes_Å3": {"La": 19.3, "Ce": 18.7, "Cu": 13.7, "O": 12.9, "Se": 26.1}}, "ground_state": {"method": "r²SCAN", "program": "our DFT code", "energy_above_hull_meV_per_atom": 23, "magnetic_order": "ferromagnetic", "kind_of_order_is_decided_in_this_method": false}, "notes_on_the_results": {"notes": ["The remaining notes are on the crystal's structure and ground state.", "The magnetic order is undecided, since the lowest states are too close to rank with confidence.", "The gap depends on the order: in r²SCAN and on the same k-points, another state, with opposed spins and no net moment, has a gap that is 0.11 eV wider.", "A distortion to a lower symmetry shifts atoms by up to 0.01 Å, which is averaged out in the structure that is given."]}, "run_times": {"this_property": ["Our DFT code, r²SCAN single point with Bader charges (32 atoms, 72 k-points, spin-polarised): 13 min on 32 vCPUs (Intel Xeon)."]}}